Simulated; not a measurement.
{"formula": "BeSe", "space_group": "P-3m1", "property": "infrared spectrum", "method": {"name": "r²SCAN+rVV10, from the harmonic vibrations at Γ and the Born charges, with the response to a field in r²SCAN", "program": "dft", "known_error": "In our tests of r²SCAN on 200 measured infrared and Raman lines of 41 crystals, half of the frequencies were within 1.6% and nine in ten within 7%, soft ones worst, but no intensity was compared with a measurement."}, "notes": ["By symmetry, the optical modes are 2A1g + 2Eg, seen in Raman spectra alone; and A2u + Eu, seen in infrared spectra alone.", "Only a few kinds of bond are examined in naming a mode's motion, so it may also stretch others.", "The lines are at their harmonic, transverse frequencies. Stability away from Γ wasn't calculated. Intensities are areas, averaged over directions and for a mole of the formula as it's written. A relative one has the largest as 100, and is null where symmetry forbids the line. Brackets give the direction of the field that is absorbed. Only the main shares of the kinetic energy are given.", "The remaining notes are on the crystal's structure and ground state.", "The gap in r²SCAN+rVV10 is typically 20 to 30% too narrow, by our tests."], "values": {"infrared_active_lines": 2, "strongest_line_cm-1": 489, "its_intensity_km_per_mol": 657, "total_intensity_km_per_mol": 758, "highest_polar_longitudinal_frequency_cm-1": 570, "lines": [{"frequency_cm-1": 95, "symmetry": "Eg", "relative_intensity": null, "raman_active": true, "kinetic_energy": "Se 93%"}, {"frequency_cm-1": 199, "symmetry": "A1g", "relative_intensity": null, "raman_active": true, "kinetic_energy": "Se 100%"}, {"frequency_cm-1": 379, "symmetry": "A1g", "relative_intensity": null, "raman_active": true, "kinetic_energy": "Be 100%", "motion": "stretches Be–Se"}, {"frequency_cm-1": 489, "symmetry": "Eu (⊥ c)", "relative_intensity": 100, "raman_active": false, "kinetic_energy": "Be 90%", "motion": "stretches Be–Se"}, {"frequency_cm-1": 498, "symmetry": "A2u (∥ c)", "relative_intensity": 15, "raman_active": false, "kinetic_energy": "Be 90%", "motion": "stretches Be–Se"}, {"frequency_cm-1": 512, "symmetry": "Eg", "relative_intensity": null, "raman_active": true, "kinetic_energy": "Be 93%", "motion": "stretches Be–Se"}]}, "structure": {"cell": {"a": 3.644, "c": 6.414}, "sites": [["Be", "2d", "1/3", "2/3", 0.124], ["Se", "2d", "1/3", "2/3", 0.7634]], "relaxed_in": "r²SCAN+rVV10", "starting_structure": "a calculated one from the Alexandria database"}, "ground_state": {"method": "r²SCAN+rVV10", "program": "dft", "energy_above_hull_meV_per_atom": 110, "magnetic_order": "none"}, "notes_on_the_results": {"notes": ["The Born charges, as means over directions and each element's atoms, are 1.41 for Be and −1.41 for Se. A line's dipole needn't follow from the mean Born charges, since their principal values run from 0.91 to 1.65 for Be and from −1.65 to −0.91 for Se.", "The remaining notes are on the crystal's structure and ground state.", "The crystal's relaxation began in space group C2/m with 4 atoms in the primitive cell, and ended within 0.03 Å of the higher symmetry of space group P-3m1.", "The crystal lies 110 meV per atom above another structure of this formula, one from the Materials Project in space group F-43m."]}, "run_times": {"this_property": ["r²SCAN+rVV10 finite-difference Γ-point phonons with their ground state (4 atoms, 120 k-points): 8 s on 16 vCPUs (AMD EPYC).", "r²SCAN DFPT permittivity and Born charges with their ground state (4 atoms, 120 k-points, further k-points of its own for the field's response): 16 s on 4 vCPUs (AMD EPYC).", "Together these used 3.2 vCPU-minutes."]}}